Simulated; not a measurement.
{"formula": "Fe6CoIr", "space_group": "Cmmm", "property": "Bader charges", "method": {"name": "r²SCAN, with Bader's analysis of the density", "program": "our DFT code", "known_error": "In our tests on over 100 crystals, our DFT code's and VASP's mean charges of an element differed by 0.01 e in the median, and by about 0.3 e at most, in perchlorates, where our DFT code's match a calculation with all the electrons."}, "notes": ["Sites are numbered by element in the order of the structure's list, and are given only where an element's atoms differ by 0.05 e or more.", "A Bader charge is not an oxidation state: in a salt it's usually smaller, and in an alloy it also counts how the atoms share the space.", "Our own script averages the atoms' charges, and gives any maximum of the density on a bond between two like atoms of a non-metal or metalloid to those atoms.", "Electrons between the atoms, as in an electride, count as an atom's unless the density has a maximum there.", "The values leave out spin–orbit coupling.", "The remaining notes are on the crystal's structure and ground state.", "r²SCAN puts the magnetic metals Cr, Fe and Co too low in energy beside many of their compounds, so one that has been made can seem unstable, most of all where that element is among its competing phases.", "The magnetic orders were compared without spin–orbit coupling, which is strong on Ir, and can change which is lowest.", "r²SCAN can give a metal moments that are too large, or that the real one lacks, and can choose the wrong order."], "structure": {"cell": {"a": 5.774, "b": 8.211, "c": 4.094}, "sites": [["Fe", "4e", 0.25, 0.25, 0], ["Fe", "4h", 0.2388, 0, 0.5], ["Fe", "4j", 0, 0.2521, 0.5], ["Co", "2a", 0, 0, 0], ["Ir", "2b", 0.5, 0, 0]], "relaxed_in": "r²SCAN", "starting_structure": "a calculated one from the Alexandria database"}, "values": {"mean_charges_e": {"Fe": 0.24, "Co": -0.15, "Ir": -1.27}, "charges_of_unlike_sites_e": {"Fe1": 0.3, "Fe2": 0.29, "Fe3": 0.12}, "mean_basin_volumes_Å3": {"Fe": 11.1, "Co": 11.9, "Ir": 18.5}}, "ground_state": {"method": "r²SCAN", "program": "our DFT code", "energy_above_hull_meV_per_atom": 4, "magnetic_order": "ferromagnetic"}, "run_times": {"this_property": ["Our DFT code, r²SCAN single point with Bader charges (8 atoms, 864 k-points, spin-polarised): 41 s on 16 vCPUs (AMD EPYC)."]}}